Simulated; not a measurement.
{"formula": "Rb3VF6", "space_group": "C2/m", "property": "surface energy and band edges", "of": {"face": "(0 0 1)", "termination": "half a plane of Rb, with F at 1.16 Å beneath it as cut"}, "method": {"name": "r²SCAN+U (U = 1 eV on V) on a slab", "program": "dft"}, "notes": ["The cut leaves half of one plane on each side, and a face that ends in a whole plane can have very different values.", "The cut breaks 14.7 Rb–F (2.68 to 2.85 Å) bonds per nm², for the two new faces together.", "The slab is bare and stoichiometric. A learned potential (PET-OMat) chose its cut and starting positions, from which r²SCAN+U relaxed it, with its middle held.", "The remaining notes are on the crystal's structure and ground state.", "In our tests on five chlorides and bromides, the gap in r²SCAN with a U was up to 1.5 eV too narrow. We have tested no fluoride, whose gap may be several eV too narrow.", "r²SCAN+U can choose the wrong magnetic order, or give one to a crystal that really has none.", "With a U, an order of the d orbitals can distort a crystal far more than it really does."], "caution": "Some of these results are doubtful; see the notes after them.", "values": {"surface_energy_J_per_m2": null, "ionisation_energy_eV": null, "electron_affinity_eV": null}, "structure": {"cell": {"a": 10.83, "b": 6.266, "c": 6.544, "beta": 123.47}, "sites": [["Rb", "2a", 0, 0, 0], ["Rb", "4i", 0.2405, 0, 0.732], ["V", "2d", 0, 0.5, 0.5], ["F", "4i", 0.2973, 0, 0.2128], ["F", "8j", 0.0514, 0.2805, 0.3477]], "relaxed_in": "r²SCAN+U (U = 1 eV on V)", "starting_structure": "a calculated one from the Materials Cloud three-dimensional crystals database, as copied in the data set Massive Atomic Diversity", "slab": {"atoms": 60, "thickness_A": 16.4, "surface_cell": {"a": 6.27, "b": 10.83, "gamma": 90.0}}}, "ground_state": {"method": "r²SCAN+U", "program": "dft", "energy_above_hull_meV_per_atom": 0, "magnetic_order": "ferromagnetic", "kind_of_order_is_decided_in_this_method": false}, "notes_on_the_results": {"notes": ["More than 3.5 Å below the face, neighbouring atoms move 0.9 Å against each other as the slab relaxes, so it may no longer be a piece of this crystal. So its figures are unreliable, and none is given as a value.", "In the slab's middle, the orbitals that have a U started from the crystal's own filling. Near its faces they went on from a thinner slab's, which had started from that too. The free atoms were slightly shaken. Some or all of the outer V ions ended in another filling than the crystal's. The outer ions' other fillings weren't searched, and one may lie lower.", "The remaining notes are on the crystal's structure and ground state.", "The crystal's relaxation moved far from the starting structure.", "The crystal's relaxation began in space group Fm-3m with 10 atoms in the primitive cell, and didn't keep that symmetry.", "The magnetic order is undecided, since the lowest states are too close to rank with confidence."], "on_the_method": {"known_error": "None applies, since it gives no value."}}, "run_times": {"this_property": ["The learned potential PET-OMat, first guess at the structure, which DFT may not use (10 atoms): 11 s on 4 vCPUs (AMD EPYC).", "The learned potential PET-OMat, screening and relaxations of candidate slabs, 3 runs (at most 96 atoms): from 1.9 min (1 face) to 8.2 min (12 faces) on 16 vCPUs (AMD EPYC), summing to 12 min.", "r²SCAN+U relaxation in a fixed cell, 9 runs (spin-polarised): from 23 s (10 atoms, 96 k-points, 5 steps) to 6.3 min (60 atoms, 6 k-points, cell with vacuum, 12 steps) on 16 vCPUs (AMD EPYC), summing to 24 min.", "r²SCAN+U single point (10 atoms, 96 k-points, spin-polarised): 30 s on 4 vCPUs (AMD EPYC).", "r²SCAN+U single point, 8 runs (spin-polarised): from 11 s (20 atoms, 40 k-points) to 81 s (60 atoms, 12 k-points, cell with vacuum) on 16 vCPUs (AMD EPYC), summing to 6.3 min.", "r²SCAN+U single point with band energies, 3 runs (60 atoms, bands at 17 k-points, spin-polarised, cell with vacuum): from 2.4 min (12 k-points) to 3.1 min (8 k-points) on 16 vCPUs (AMD EPYC), summing to 8.2 min.", "r²SCAN+U single point with band energies (10 atoms, 48 k-points, bands at 1 k-point, spin-polarised): 16 s on 4 vCPUs (AMD EPYC).", "HSE06 single point with band energies (10 atoms, 48 k-points, bands at 1 k-point, spin-polarised): 27 s on 16 vCPUs (AMD EPYC).", "Together these used 14 vCPU-hours.", "These runs were for 3 cuts of its faces together."]}}